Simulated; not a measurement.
{"fragment": "SiClI", "formula": "SiClI", "face": "δ-Ni₂Si(100)", "about": "Part of a network of reactions for the thermal atomic layer deposition of Ni2Si on itself. The slab was cut from the crystal at rev-vdW-DF2's lattice (a = 5.016, b = 3.715, c = 7.040 Å), and is 6.9 Å thick, with its lowest 44% of atoms held and Ni outermost. In rev-vdW-DF2 it had the lowest surface energy, by only 1 to 3%, of 57 endings of 9 low-index faces that aren't polar, each in its smallest cell, at chemical potentials midway between those of the film's equilibria with its two neighbouring solids. In rev-vdW-DF2's tests of this slab with Cl, CO and an adatom, a finer k-mesh than the energies' moved an energy of adsorption by up to 0.007 eV (0.5%), a wider cell (where the site was the same) by 0.009 eV (0.7%), and more held layers by 0.07 eV (5.0%), where the percentages are of those energies' mean size. The film is taken to be this form of the crystal, though it may grow in another, or be amorphous.", "method": "Plane-wave PAW DFT. rev-vdW-DF2 made the structures and vibrations, from starts that learned potentials proposed, and r²SCAN+rVV10, optB88-vdW and RPBE are single points on those structures. optB88-vdW is close kin to rev-vdW-DF2, so their agreement shows little, and RPBE has no dispersion, so it binds large fragments too weakly. A star marks what is adsorbed. Each fragment is alone in its cell on a clean face, where a film that grows is crowded and rough. Energies are electronic, with no zero-point energy unless they say so. The slab is Ni48Si24, with its lowest 32 atoms held, in a cell of 1.05 nm² by 22.5 Å, with a dipole correction. Its k-mesh is 2×2 shifted for structures and 3×3 for energies, which are extrapolated from a Gaussian smearing of 0.2 eV. Each energy had a search for lower electronic states. rev-vdW-DF2's also tested for a magnet, and the other methods have spin only where it found one. Free molecules and solids were relaxed in rev-vdW-DF2 too, in cells and meshes of their own, and each method has one cutoff for them and the slab. Atoms count as bonded within 1.22 times the sum of their covalent radii plus 0.1 Å, and hollows of different stacking aren't told apart. Wavenumbers are with the slab held still, so by the reduced mass the stretch of a bond to one of its atoms is too low, by up to about half where that atom is much the lighter.", "search": "The learned potential PET-MAD relaxed 112 starts, which were made by docking it at random sites. It then tried 64 changes to the lowest. Another learned potential relaxed 144 more starts. DFT relaxed 5 of the proposed structures.", "known_errors": ["Against 9 binding energies of H, O and small molecules on Ru, Rh and Ir, derived from measurements, the mean absolute error was 0.33 eV (29% of the mean size) in rev-vdW-DF2, 0.49 (43%) in r²SCAN+rVV10, 0.33 (29%) in optB88-vdW and 0.29 (25%) in RPBE. In rev-vdW-DF2, all of them were too strong. RPBE's error is mostly that of NH₃ and two alkanes, which it binds too weakly or not at all. In rev-vdW-DF2, 7 differences between them of over 0.2 eV (0.61 on average) were 25% off, and 100% had the right sign. So rev-vdW-DF2 missed our pass mark (0.2 eV and 25%, with differences under 50% off and 85% right in sign). Trends between faces are barely tested. No measured case had a halogen, a precursor or a large ligand, or was on Mo or a compound.", "A random 75 early fragments were searched again, about three times as hard and from another seed. In rev-vdW-DF2 that found a state over 0.1 eV lower (3% of a mean formation energy) in 6 of them, by at most 0.8 eV. The larger ones among them had had about 50 to 65 starts on PET-MAD, where later ones have 112."], "first_starts_that_became_something_else_on_PET-MAD": {"SiCl* + I*": 44, "Cl* + I* + Si*": 3, "SiI* + Cl*": 2}, "formation_energy_eV": {"reaction": "HCl(g) + SiH4(g) + HI(g) → SiClI* + 3 H2(g)", "rev-vdW-DF2": -3.49, "r²SCAN+rVV10": -3.71, "optB88-vdW": -3.38, "RPBE": -2.48, "range": "1.23 eV, 38% of their mean size (0.33 eV without RPBE)", "signs": "agree"}, "in_rev-vdW-DF2": {"bonded": "Si to 3 Ni and 1 Si; I to 2 Ni", "bonds_to_the_slab_Å": {"Si2–Ni(s)": [2.18, 2.23, 2.54], "Si2–Si(s)": [2.89], "I3–Ni(s)": [2.58, 2.6]}, "own_bonds_Å": {"Cl1–Si2": 2.08, "Si2–I3": 3.04}, "bader_charge_e": 0.18, "bader_charges_e": {"Cl1": -0.72, "Si2": 1.09, "I3": -0.2}, "work_function_eV": {"clean": 4.95, "with_it": 5.09}, "d_band_centre_of_the_bonded_atoms_when_clean_eV": -1.55, "largest_move_of_a_slab_atom_Å": 0.37, "wavenumbers_cm-1": "36 45 65 75 116 138 178 306 517", "poses_and_their_eV_above_it_on_the_structures_mesh": [["Si to 3 Ni and 1 Si; I to 2 Ni", 0.0], ["Si to 2 Ni and 1 Si; I to 2 Ni", 0.19], ["Cl to 1 Ni; Si to 2 Ni; I to 2 Ni", 0.29], ["Si to 2 Ni and 1 Si; I to 1 Ni", 0.42], ["Cl to 1 Ni; Si to 3 Ni; I to 1 Ni", 0.5]], "structure_Å": "Cl1 0.00 0.00 2.76; Si2 0.83 1.03 1.15; I3 3.70 1.39 2.07; Ni(s) 0.65 0.70 -1.36; Si(s) 2.20 2.42 -0.98; Ni(s) -0.01 2.68 -0.01; Ni(s) 2.59 0.14 0.11; Ni(s) 4.37 2.00 -0.36"}, "run_times": ["a search for a fragment's poses with the learned potential PET-MAD (75 atoms): 332 s on 16 vCPUs (AMD EPYC).", "relaxations with a learned potential, and not DFT (75 atoms): 16 s on one shared H100.", "rev-vdW-DF2 relaxation of a slab, 6 runs (72 to 75 atoms): 23 to 89 s each on 16 vCPUs (AMD EPYC, Intel Xeon).", "rev-vdW-DF2 single point on a slab, with a search for lower electronic states, 3 runs (72 to 75 atoms): 21 to 561 s each on 16 vCPUs (AMD EPYC, Intel Xeon).", "r²SCAN+rVV10 single point on a slab, with a search for lower electronic states, 2 runs (72 to 75 atoms): 89 to 105 s each on 16 vCPUs (AMD EPYC).", "optB88-vdW single point on a slab, with a search for lower electronic states, 2 runs (72 to 75 atoms): 32 to 60 s each on 16 vCPUs (AMD EPYC, Intel Xeon).", "RPBE single point on a slab, with a search for lower electronic states, 2 runs (72 to 75 atoms): 26 to 37 s each on 16 vCPUs (AMD EPYC).", "rev-vdW-DF2 force constants of an adsorbate by finite differences in the DFT code (75 atoms): 279 s on 16 vCPUs (Intel Xeon)."]}